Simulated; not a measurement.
{"formula": "YCuSnS3", "space_group": "Cmcm", "property": "spin–orbit splittings at the band edges", "method": {"name": "r²SCAN with spin–orbit coupling", "program": "dft", "known_error": "In our tests on 11 semiconductors with no atom heavier than tellurium, r²SCAN's split-off energies were typically 5% under the measured ones (in Carrier and Wei, arXiv:cond-mat/0403409), while its gaps are usually too narrow, and its spin splittings have had only one test against measurement (Sakano et al., arXiv:1205.3005)."}, "notes": ["The bands, and so the gap, were made self-consistent with spin–orbit coupling, with no atom moved.", "The crystal has an inversion, which with time reversal keeps every level twofold, so no band's spins are split.", "Coordinates of k are in the reciprocal axes of the conventional cell.", "The remaining notes are on the crystal's structure and ground state.", "r²SCAN puts Cu's and Ag's filled d levels too high, so such a compound's gap is typically 0.6 to 1.1 eV too narrow, and can close."], "values": {"r²SCAN_gap_without_the_coupling_eV": 1.48, "r²SCAN_gap_with_the_coupling_eV": 1.45, "valence_top_at": "Γ", "conduction_bottom_at": "zone-boundary point k = (0.5, 0.5, 0)", "valence_spin_splitting_meV": 0, "valence_spin_splitting_coefficient_α_eV_Å": 0, "conduction_spin_splitting_meV": 0, "conduction_spin_splitting_coefficient_α_eV_Å": 0}, "structure": {"cell": {"a": 3.881, "b": 12.822, "c": 10.235}, "sites": [["Y", "4a", 0, 0, 0], ["Cu", "4c", 0, 0.4719, 0.25], ["Sn", "4c", 0, 0.7569, 0.25], ["S", "4c", 0, 0.0794, 0.25], ["S", "8f", 0, 0.361, 0.0722]], "relaxed_in": "r²SCAN", "starting_structure": "a calculated one from the Open Quantum Materials Database"}, "ground_state": {"method": "r²SCAN", "program": "dft", "energy_above_hull_meV_per_atom": 50, "magnetic_order": "none"}, "notes_on_the_results": {"notes": ["Without the coupling, neither edge is a threefold level that lies clear of the other bands, so no split-off energy is given."]}, "run_times": {"this_property": ["r²SCAN+SOC single point with band energies (12 atoms, 48 k-points, with a search for the band edges over many further k-points): 16 s on 16 vCPUs (AMD EPYC)."]}}